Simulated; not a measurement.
{"formula": "Nb2V3W6", "space_group": "C2/m", "property": "plasma frequency and Fermi velocity", "method": {"name": "r²SCAN", "program": "The DFT code and BoltzTraP2 26.3.1", "known_error": "In our tests on 28 metals, its plasma frequencies missed the measured ones by 13% in the median and were mostly too high, most of all in the magnets Fe and FeSn, at 1.7 and 2.6 times the measured."}, "notes": ["BoltzTraP2 interpolated the bands from 9848 irreducible k-points. The sums over the Fermi surface are at 300 K, without spin–orbit coupling. The plasma frequency is Drude's, unscreened. All electrons are taken to have one mean free path λ, which isn't calculated. Correlations that make electrons heavier are left out.", "These are the figures of the magnetic order that is given, and can change much with that order.", "The remaining notes are on the crystal's structure and ground state.", "r²SCAN can give a metal moments that are too large, or that the real one lacks, and can choose the wrong order."], "caution": "The crystal's structure or ground state is in some doubt; see the notes after the results.", "values": {"plasma_frequency_eV": 5.11, "rms_fermi_velocity_1e5_m_per_s": 5.32, "resistivity_times_mean_free_path_1e-16_ohm_m2": 11.0, "lowest_plasma_frequency_eV": 4.27, "highest_plasma_frequency_eV": 6.06, "resistivity_times_mean_free_path_along_best_axis_1e-16_ohm_m2": 8.24, "resistivity_times_mean_free_path_along_worst_axis_1e-16_ohm_m2": 15.0}, "structure": {"cell": {"a": 28.283, "b": 4.428, "c": 2.738, "beta": 93.65}, "sites": [["Nb", "4i", 0.4536, 0, 0.6329], ["V", "2a", 0, 0, 0], ["V", "4i", 0.1835, 0, 0.4549], ["W", "4i", 0.0942, 0, 0.7279], ["W", "4i", 0.272, 0, 0.184], ["W", "4i", 0.3606, 0, 0.9094]], "relaxed_in": "r²SCAN", "starting_structure": "a calculated one from the Alexandria database"}, "ground_state": {"method": "r²SCAN", "program": "dft", "energy_above_hull_meV_per_atom": 40, "magnetic_order": "antiferromagnetic", "kind_of_order_is_decided_in_this_method": false}, "notes_on_the_results": {"notes": ["The plasma frequency is 6.06 eV along c, 4.83 along b and 4.27 normal to the bc plane, with a root mean square of 5.11. On their own k-mesh, these sums have 0.55 states per eV and atom at the Fermi level.", "The resistivity times λ is 8.24 × 10⁻¹⁶ Ω m² along c, 11.8 along b and 15.0 normal to the bc plane, with a harmonic mean of 11.0.", "The remaining notes are on the crystal's structure and ground state.", "The magnetic order is undecided, since the lowest states are too close to rank with confidence."]}, "run_times": {"this_property": ["r²SCAN single point with band energies, 54 runs (22 atoms, 270 k-points, spin-polarised): from 72 s (bands at 68 k-points) to 3.0 min (bands at 328 k-points) on 16 vCPUs (AMD EPYC), summing to 2.1 h.", "BoltzTraP2, band interpolation and Boltzmann transport, 4 runs (22 atoms, 32 bands): from 7 s (68 irreducible k-points) to 18 s (1,288 irreducible k-points) on 4 vCPUs (AMD EPYC), summing to 45 s.", "BoltzTraP2, band interpolation and Boltzmann transport, 2 runs (22 atoms, 32 bands): 47 s (3,524 irreducible k-points) and 4.8 min (9,848 irreducible k-points) on 32 vCPUs (AMD EPYC).", "Together these used 36 vCPU-hours."]}}